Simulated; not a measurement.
{"formula": "Ag3SiF7", "space_group": "Cm", "property": "relaxed structure and formation energy", "method": {"name": "r²SCAN", "program": "dft", "known_error": "On oxides and halides in our tests, it missed measured formation enthalpies by 0.07 eV per atom and volumes by 1% on average. Its competing phases and elements may have used one too. Put on one zero, their energies agreed within 0.13 meV per atom in nine of ten, but about one magnetic run in fifty ended in another state."}, "notes": ["The hull is built from a list of measured and predicted phases of these elements, in the same method. Most of those were relaxed by a learned potential and then loosely by DFT, which in a few left the potential's cell as it was.", "In our tests the cohesive energies of 22 transition metals missed by 0.4 eV per atom on average, and a compound carries its elements' errors in proportion.", "A label such as Ag1 counts that element's sites, in the structure's order.", "The formation energy is relative to fcc Ag, diamond Si and F₂ molecules.", "Our list of phases has no other structure of this formula, so none was compared.", "r²SCAN puts Cu's and Ag's filled d levels too high, so such a compound's gap is typically 1 to 2 eV too narrow, and can close."], "caution": "Some of these results are doubtful; see the notes after them.", "values": {"formation_energy_eV_per_atom": -2.201, "energy_above_hull_meV_per_atom": 26, "cohesive_energy_eV_per_atom": 3.97, "band_gap_eV": 1.68, "gap_is_direct": false, "least_direct_gap_eV": 1.96, "density_g_per_cm3": 5.65, "volume_Å3_per_atom": 12.94, "magnetic_order": "none", "dimensions_of_bonding": 3, "is_polar": true, "nearest_neighbours_Å": {"Si–F": 1.67, "Ag–F": 2.22}, "neighbours": {"Ag1": "9 F (1 at 2.30 and 8 at 2.63 to 3.00 Å) and 2 Ag at 2.99 Å [2 more F at 3.25 Å]", "Ag2": "6 F at 2.22 to 2.77 Å and 1 Ag at 2.99 Å [1 more F at 3.12 Å]", "Si": "6 F at 1.67 to 1.73 Å [SiF₆ octahedron]", "F1": "3 Ag (2 at 2.22 and 1 at 2.30 Å)", "F2, F3 and F4": "1 Si at 1.68 to 1.73 Å and 3 Ag at 2.40 to 2.77 Å", "F5": "1 Si at 1.67 Å and 2 Ag at 2.44 and 2.69 Å"}, "shortest_distances_of_other_pairs_Å": {"Ag–Si": 3.36}, "lowest_mixture_of_other_formulas": [{"formula": "Ag2SiF6", "space_group": "C2/m", "share_of_atoms": 0.818, "formation_energy_eV_per_atom": -2.465, "structure_is_from": "Alexandria"}, {"formula": "AgF", "space_group": "P6_3/mmc", "share_of_atoms": 0.182, "formation_energy_eV_per_atom": -1.159, "structure_is_from": "our own calculations"}], "energy_above_that_mixture_meV_per_atom": 26}, "structure": {"cell": {"a": 7.152, "b": 7.198, "c": 5.945, "beta": 111.52}, "sites": [["Ag", "2a", 0, 0, 0], ["Ag", "4b", 0.0599, 0.2254, 0.4437], ["Si", "2a", 0.5027, 0, 0.9668], ["F", "2a", -0.0767, 0, 0.5881], ["F", "2a", 0.3993, 0, 0.1877], ["F", "2a", 0.6093, 0, 0.7573], ["F", "4b", 0.168, 0.3337, 0.1284], ["F", "4b", 0.3427, 0.1677, 0.8193]], "relaxed_in": "r²SCAN", "before_relaxation": {"source": "a calculated one from the Alexandria database", "space_group": "Cm", "cell": {"a": 8.4, "b": 7.464, "c": 5.85, "beta": 118.16}, "sites": [["Ag", "2a", 0, 0, 0], ["Ag", "4b", 0.0569, 0.2315, 0.4258], ["Si", "2a", 0.5409, 0, 0.9483], ["F", "2a", 0.0248, 0, 0.6336], ["F", "2a", 0.4368, 0, 0.1444], ["F", "2a", 0.6564, 0, 0.7684], ["F", "4b", 0.1869, 0.336, 0.1479], ["F", "4b", 0.4006, 0.1634, 0.7571]]}}, "notes_on_the_results": {"notes": ["DFT reaches this structure both by itself and after a learned potential has taken the relaxation's first steps. No distortion of lower symmetry was looked for, except any that an order of spins or orbitals brings, so the crystal may be unstable against one.", "The crystal's relaxation moved far from the starting structure.", "Through its 9 F, Ag1 shares a face with 1 Si, edges with 6 Ag and 2 Si, and corners with 8 Ag and 1 Si. Through its 6 F, Ag2 shares edges with 4 Ag and 1 Si, and corners with 5 Ag (Ag–F–Ag 88 to 147°) and 3 Si. Through its 6 F, Si shares a face with 1 Ag, edges with 4 Ag, and corners with 7 Ag.", "The AgF in the mixture lies 20 meV per atom below a measured form, which is in space group Fm-3m (COD 9008598).", "No moments survive from a start with parallel spins.", "The band gap is indirect, from the zone-boundary point k = (1, 0, −0.5) to Γ. The least direct gap lies at Γ. Here k is in the reciprocal axes of the conventional cell."]}, "run_times": {"relaxation_and_ground_state": ["The learned potential PET-MAD, first guess at the structure, which DFT may not use (11 atoms): 11 s on 4 vCPUs (Intel Xeon).", "r²SCAN single point, 3 runs (11 atoms): from 14 s (60 k-points, spin-polarised) to 27 s (288 k-points) on 4 vCPUs (AMD EPYC), summing to 57 s.", "r²SCAN relaxation, 3 runs (11 atoms): from 9 s (45 k-points, 2 steps) to 32 s (75 k-points, 8 steps) on 4 vCPUs (AMD EPYC), summing to 59 s.", "r²SCAN single point with band energies, 2 runs (11 atoms, 75 k-points): 11 s (bands at 10 k-points) and 23 s (bands at 125 k-points) on 4 vCPUs (AMD EPYC).", "Together these used 11 vCPU-minutes."]}}